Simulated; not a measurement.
{"formula": "YB12", "space_group": "Fm-3m", "property": "pair of antisites", "of": {"defect": "B and Y on each other's sites", "ends_as": "another defect, in which an exchanged atom lies far from the site that it was given", "charge": 0}, "method": {"name": "r²SCAN supercell, relaxed in a fixed cell", "program": "dft", "known_error": "It wasn't checked against measurement; in seven tests a larger cell changed it by up to 0.34 eV, and may change it by more where the two atoms aren't neighbours or leave their sites."}, "notes": ["Two nearby atoms of unlike elements, from among B and Y, were exchanged in a supercell of 104 atoms that repeats every 10.6 Å, and all atoms were relaxed in the fixed cell."], "caution": "Some of these results are doubtful; see the notes after them.", "structure": {"cell": {"a": 7.49}, "sites": [["Y", "4a", 0, 0, 0], ["B", "48i", 0.5, 0.1689, 0.1689]], "relaxed_in": "r²SCAN", "starting_structure": "a measured one from the Crystallography Open Database"}, "values": {"energy_to_exchange_two_nearby_atoms_eV": 9.43}, "ground_state": {"method": "r²SCAN", "program": "dft", "energy_above_hull_meV_per_atom": 0, "magnetic_order": "none"}, "notes_on_the_results": {"notes": ["The cheapest pair that stays exchanged is B–Y (4.15 Å), whose exchange takes 9.43 eV.", "The exchanged Y ends 1.3 Å and the exchanged B ends 1.3 Å from the site that it was given, so the energy is that of what the swap turns into, and not of a plain pair of antisites. The distances that shorten by 0.4 Å or more, to under 3.6 Å, are 2 B–Y from 3.04 to 2.47 Å, 2 B–Y from 3.10 to 2.58 Å, 2 B–Y from 3.51 to 2.79 Å, 2 B–B from 3.04 to 1.83 Å, 4 B–B from 2.78 to 1.89 Å, 2 B–Y from 3.94 to 3.04 Å and 35 more, which may include new bonds. Besides, 5 B and 1 Y move by 0.7 to 1.9 Å.", "A learned potential (PET-OMat) gave DFT its first guess, and found no other low minimum by pushing the atoms around this pair, leaving aside any in which it goes back. B–Y (2.78 Å) doesn't count, since on relaxing one of the two atoms goes back to its own site."]}, "run_times": {"this_property": ["The learned potential PET-OMat, relaxations of a supercell with an antisite pair, 2 runs (104 atoms, 1 defect position): 54 to 96 s each on 16 vCPUs.", "r²SCAN relaxation in a fixed cell, 3 runs (104 atoms, 3×3×3 k-mesh): from 2.2 min (5 steps) to 15 min (24 steps) on 16 vCPUs, summing to 22 min.", "r²SCAN single point, 2 runs (13 atoms): 1 s (6×6×6 k-mesh) and 4 s (12×12×12 k-mesh) on 4 vCPUs (AMD EPYC).", "r²SCAN single point (104 atoms, 6×6×6 k-mesh): 2.5 min on 16 vCPUs (AMD EPYC).", "Together these used 7.1 vCPU-hours.", "Its runs, timed or not, include those on the perfect crystal."]}}